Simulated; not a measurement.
{"formula": "C8H18N12", "space_group": "P-1", "property": "band gap", "method": {"name": "HSE06, without phonons or spin–orbit coupling, but for the values that name the coupling", "program": "dft", "known_error": "In our tests on crystals of molecules or rare-gas atoms, HSE06's gap was 2 to 4.6 eV narrower than our G₀W₀'s and 3.8 narrower than one measured band gap, though 0.3 above one edge of absorption."}, "notes": ["Coordinates of k are in the reciprocal axes of the conventional cell."], "values": {"band_gap_eV": 4.98, "gap_type": "direct", "valence_top_at": "zone-boundary point k = (0, 0.5, 0)", "conduction_bottom_at": "zone-boundary point k = (0, 0.5, 0)", "least_direct_gap_eV": 4.98, "band_gap_with_spin_orbit_eV": 4.98}, "structure": {"cell": {"a": 8.683, "b": 8.87, "c": 9.462, "alpha": 67.64, "beta": 85.19, "gamma": 71.12}, "sites": [["C", "2i", 0.0472, 0.3452, 0.2289], ["C", "2i", 0.1324, 0.0515, 0.7818], ["C", "2i", 0.1455, 0.4415, 0.2689], ["C", "2i", 0.2649, 0.2355, 0.0782], ["C", "2i", 0.2708, 0.0841, 0.3539], ["C", "2i", 0.3409, 0.3641, 0.0933], ["C", "2i", 0.3801, 0.1877, 0.3616], ["C", "2i", 0.4047, 0.3874, 0.6975], ["H", "2i", 0.0232, 0.5804, 0.8795], ["H", "2i", 0.0353, 0.7606, 0.3823], ["H", "2i", 0.0349, 0.6962, 0.6822], ["H", "2i", 0.0883, 0.1171, 0.1955], ["H", "2i", 0.1079, 0.5771, 0.1943], ["H", "2i", 0.1373, 0.2847, 0.6366], ["H", "2i", 0.1312, 0.431, 0.3873], ["H", "2i", 0.1869, 0.2871, 0.9752], ["H", "2i", 0.1919, 0.0643, 0.4506], ["H", "2i", 0.2825, 0.4951, 0.0135], ["H", "2i", 0.3398, 0.9605, 0.3472], ["H", "2i", 0.3566, 0.117, 0.0804], ["H", "2i", 0.3801, 0.1925, 0.4752], ["H", "2i", 0.4138, 0.1426, 0.8214], ["H", "2i", 0.43, 0.7932, 0.1319], ["H", "2i", 0.4707, 0.3265, 0.072], ["H", "2i", 0.4464, 0.4562, 0.289], ["H", "2i", 0.5056, 0.1313, 0.3355], ["N", "2i", 0.0528, 0.9362, 0.8419], ["N", "2i", 0.0849, 0.1927, 0.6504], ["N", "2i", 0.1443, 0.8136, 0.9658], ["N", "2i", 0.1636, 0.1879, 0.2126], ["N", "2i", 0.2429, 0.6086, 0.5272], ["N", "2i", 0.27, 0.0035, 0.8644], ["N", "2i", 0.2701, 0.4391, 0.6096], ["N", "2i", 0.2718, 0.8538, 0.979], ["N", "2i", 0.3202, 0.3659, 0.249], ["N", "2i", 0.3502, 0.6622, 0.5609], ["N", "2i", 0.4539, 0.5252, 0.6687], ["N", "2i", 0.4796, 0.2269, 0.7932]], "relaxed_in": "r²SCAN+rVV10", "starting_structure": "a measured one from the Crystallography Open Database"}, "ground_state": {"method": "r²SCAN+rVV10", "program": "dft", "energy_above_hull_meV_per_atom": 212, "band_gap_eV": 3.9, "magnetic_order": "none"}, "notes_on_the_results": {"notes": ["The valence bands are as high at the zone-boundary point k = (0, 0.5, 0.5), to within 0.01 eV.", "The conduction bands are as low at the zone-boundary point k = (0.5, 0.5, 0.5), to within 0.01 eV.", "Spin–orbit coupling doesn't change the gap in r²SCAN on this structure, and so is taken not to change HSE06's.", "The remaining notes are on the crystal's structure and ground state.", "Its volume ends 5% smaller than in the measured structure from which it began. The calculation leaves out thermal and zero-point expansion."]}, "run_times": {"this_property": ["HSE06 single point with band energies (76 atoms, 12 k-points, bands at 6 k-points): 31 s on 32 vCPUs (AMD EPYC).", "r²SCAN single point, 2 runs (76 atoms): 7 s (18 k-points) and 26 s (72 k-points) on 16 vCPUs (AMD EPYC).", "r²SCAN single point with band energies, 2 runs (76 atoms, 18 k-points): 22 s (bands at 60 k-points) and 36 s (bands at 97 k-points) on 16 vCPUs (AMD EPYC).", "r²SCAN+SOC single point with band energies (76 atoms, 18 k-points, with a search for the band edges over many further k-points): 32 s on 16 vCPUs (AMD EPYC).", "Together these used 49 vCPU-minutes.", "Of these, the runs added for a study of the band edges with spin–orbit coupling (methods run: r²SCAN, r²SCAN+SOC) used 33 vCPU-minutes.", "A calculation may also rest on runs that weren't added for it."]}}